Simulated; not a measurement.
{"formula": "HfFe4As2", "space_group": "P4_2/mnm", "property": "Bader charges", "method": {"name": "r²SCAN, with Bader's analysis of the density", "program": "our DFT code", "known_error": "In our tests on over 100 crystals, our DFT code's and VASP's mean charges of an element differed by 0.01 e in the median, and by about 0.3 e at most, in perchlorates, where our DFT code's match a calculation with all the electrons."}, "notes": ["A Bader charge is not an oxidation state: in a salt it's usually smaller, and in an alloy it also counts how the atoms share the space.", "Our own script averages the atoms' charges, and gives any maximum of the density on a bond between two like atoms of a non-metal or metalloid to those atoms.", "Electrons between the atoms, as in an electride, count as an atom's unless the density has a maximum there.", "The values leave out spin–orbit coupling.", "The remaining notes are on the crystal's structure and ground state.", "r²SCAN puts the magnetic metals Cr, Fe and Co too low in energy beside many of their compounds, so one that has been made can seem unstable, most of all where that element is among its competing phases.", "r²SCAN can give a metal moments that are too large, or that the real one lacks, and can choose the wrong order."], "values": {"mean_charges_e": {"Hf": 1.68, "Fe": 0.17, "As": -1.18}, "mean_basin_volumes_Å3": {"Hf": 14.2, "Fe": 11.6, "As": 18.3}}, "structure": {"cell": {"a": 7.111, "c": 3.848}, "sites": [["Hf", "2a", 0, 0, 0], ["Fe", "8i", 0.1503, 0.5954, 0], ["As", "4f", 0.2912, 0.2912, 0]], "relaxed_in": "r²SCAN", "starting_structure": "a calculated one, made by putting other elements into a structure from the Materials Project or the Crystallography Open Database and relaxing it with the learned potential PET-OMat"}, "ground_state": {"method": "r²SCAN", "program": "our DFT code", "energy_above_hull_meV_per_atom": 91, "magnetic_order": "ferromagnetic"}, "run_times": {"this_property": ["Our DFT code, r²SCAN single point with Bader charges (14 atoms, 448 k-points, spin-polarised): 59 s on 16 vCPUs (Intel Xeon)."]}}